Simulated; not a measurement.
{"property": "adsorption energy", "adsorbate": "HfI4", "adsorbate_name": "hafnium tetraiodide", "adsorbate_formula": "HfI4", "surface": "bare RuAl(110)", "series": ["Adsorption of compounds of Hf on bare RuAl(110), changing the ligands", "Adsorption of the compounds MI4 on bare RuAl(110), changing the central atom M", "Adsorption of HfI4 on bare silicides and aluminides, changing the compound"], "definition": "The energy of the slab with one adsorbate, less those of the relaxed clean slab and the free adsorbate, so that a negative one means binding. It has no zero-point, thermal or spin–orbit term.", "method": "Plane-wave PAW DFT, with a dipole correction and Gaussian smearing of 0.2 eV, extrapolated to none. r²SCAN+rVV10 relaxed the slabs at a cutoff of 570 eV with a shifted 2×2 mesh, and their energies are single points with a Γ-centred 3×3 mesh. rev-vdW-DF2 and vdW-DF2 each relaxed the lowest structure and its references again, with no search of its own (so a looser form may be lower in it) and with the slab scaled to its own lattice, at 510 eV (570 for vdW-DF2). The free adsorbate is in a box, at Γ with 0.01 eV of smearing. The DFT code's cutoffs are the middle of a smooth edge, and its single points have its search for lower electronic states. The slab's runs have no spin, though r²SCAN+rVV10 would lower the clean one's free energy at this smearing by 0.04 eV by making it magnetic, which is probably an artefact.", "slab": "The slab was cut from the bulk crystal, with 4 atomic layers. The lowest 2 are held at the bulk's places. Its cell has 32 Ru and 32 Al, and one adsorbate on one side, which is 1.00 per nm².", "search": "The learned potential PET-MAD with D3 and another learned potential proposed poses from 208 starts and 48 further moves. DFT took a few steps in 10 trials, and went on to relax 2. The search was for the whole molecule, and didn't look for its reactions, whose products may lie much lower. Starts were put in contact, so a barrier may lie between the gas and a structure here.", "known_errors": "Against 16 measured energies of NH₃ and small organic molecules on Cu, Ag, Au and Pt, r²SCAN+rVV10 failed our check. It missed them by 0.22 eV on average (31% of their mean), always binding too strongly, and changes between like cases by 0.22 eV (42%). The other methods' errors in the energies were 11% in rev-vdW-DF2, 34% in vdW-DF2 and 55% in RPBE (4 cases). None of those adsorbates had Hf. Against the RPA on its own structures, on Cu, Ru, Mo and TiN, r²SCAN+rVV10 bound molecules more strongly by 0.42 eV on average (44%, in 38 cases), and atoms and radicals by 0.45 eV (12%, in 17). rev-vdW-DF2 did so by 21% and 13%. In 70 random cases, two searches that were at least as thorough as this one differed by over 0.05 eV in five (by up to 1.2 eV, or about 50%), and in a sixth only one of them found a minimum with the molecule whole. So a lower structure is missed in a few per cent or more. In 25 cases, 1.3 to 2 times the area moved the energy by 0.02 eV on average (1%), and 0.19 at most. On ten metallic faces two more held layers moved CO's and O's energies by 0.06 eV on average (2%), and by 0.13 at most.", "doubts": ["Some of these results are doubtful; see the notes after them."], "adsorption_energy_eV": {"r²SCAN+rVV10": -5.26, "rev-vdW-DF2": -4.83, "vdW-DF2": -2.58}, "agreement": "The 3 functionals agree on the sign. They span 2.68 eV, or 51% of r²SCAN+rVV10's value.", "in_r²SCAN+rVV10": {"geometry": {"about": "A bond here is a distance within 0.4 Å of the sum of two covalent radii, or 0.3 Å with H.", "binding": "Its Hf is bonded to 2 Al and 2 Ru of the surface; 2 of its I are each bonded to 2 Ru of the surface; 2 of its I are each bonded to 1 Al and 2 Ru of the surface.", "bonds_to_the_surface": {"adsorbate Hf (which had bonds to 4 I) to surface Ru": {"ang": [2.52, 2.52], "bond_index_ICOBI": [1.0, 1.0]}, "adsorbate I (which had bonds to 1 Hf) to surface Ru": {"ang": [2.85, 2.86, 2.92, 2.92, 2.92, 2.92, 2.93, 2.93], "bond_index_ICOBI": [0.2, 0.2, 0.2, 0.2, 0.2, 0.2, 0.2, 0.2]}, "adsorbate Hf (which had bonds to 4 I) to surface Al": {"ang": [2.97, 2.97], "bond_index_ICOBI": [0.29, 0.29]}, "adsorbate I (which had bonds to 1 Hf) to surface Al": {"ang": [2.83, 2.83], "bond_index_ICOBI": [0.38, 0.38]}}, "height_of_its_lowest_Hf_over_the_outermost_Al_and_Ru_ang": 2.04, "its_most_changed_bonds_free_and_adsorbed_ang": {"Hf–I": [[2.661, 3.278], [2.661, 3.274], [2.661, 2.964], [2.661, 2.964]]}, "largest_move_in_the_slab_but_for_H_ang": {"Ru": 0.16}, "shortest_distance_to_its_periodic_images_ang": 5.98}, "parts_of_the_energy_eV": {"straining_the_slab": 0.41, "straining_the_adsorbate": 4.59, "between_its_periodic_images_without_the_slab": -0.04, "joining_the_two_in_those_shapes": -10.22}, "rVV10's_term_within_the_whole_eV": -1.13, "bader_charges_e": {"net_on_the_adsorbate's_atoms": -0.34, "at_its_closest_bonds_before_and_after": {"adsorbate Hf (which had bonds to 4 I)": [2.0, 1.57], "surface Ru": [-1.84, -1.84], "adsorbate I (which had bonds to 1 Hf)": [-0.5, -0.44], "surface Al": [1.72, 2.02]}}, "dipole_of_the_free_adsorbate_debye": 0.01, "work_function_clean_and_covered_eV": [4.82, 4.24], "d_band_centre_of_the_clean_site_from_the_fermi_level_eV": {"Ru": -0.92}, "vibrations": {"about": "Harmonic and unscaled. The slab is fixed but for atoms bonded to the adsorbate (unless 6.5 or more times as heavy as their partner), so some modes are partly the slab's. The zero-point change is with all of it fixed. The adsorbed list has only modes with over 12% of their kinetic energy on the adsorbate, so it may lack the Hf–Ru, I–Ru, Al–Hf and Al–I stretching against the surface, in which mostly the slab's lighter atom moves. Modes against the surface are rough, and those under 100 cm⁻¹ aren't listed.", "free_per_cm": [218, 217, 217, 166], "adsorbed_per_cm": [226, 196, 133, 114], "change_of_zero_point_energy_on_adsorption_eV": 0.0}, "structure": {"about": "In Å, from the slab's nearest atom, with z along the outward normal.", "cell_ang": [[11.907, 0.0, 0.0], [-5.954, 8.42, 0.0], [0.0, 0.0, 27.0]], "adsorbate": ["Hf 1.57 0.00 1.97", "I -1.34 0.02 2.52", "I 1.56 -3.25 2.35", "I 4.48 -0.01 2.52", "I 1.57 3.26 2.35"], "nearest_atoms_of_the_slab": ["Ru 0.00 0.00 0.00", "Ru 3.14 0.01 0.00", "Al 1.57 2.03 -0.21", "Al 1.57 -2.02 -0.21", "Ru 5.88 0.02 -0.04", "Ru -2.74 -0.01 -0.04", "Ru 2.95 4.24 -0.04", "Ru 0.19 -4.23 -0.04", "Ru 0.18 4.23 -0.03", "Ru 2.96 -4.22 -0.03", "Al 4.55 -2.23 -0.12", "Al -1.42 2.24 -0.12", "Al 4.54 2.26 -0.12", "Al -1.40 -2.25 -0.12"]}}, "as_the_other_functionals_relaxed_it": {"rev-vdW-DF2": {"lattice_longer_by_percent": 0.5, "bond_from_its_Hf_to_Ru_ang": 2.52}, "vdW-DF2": {"lattice_longer_by_percent": 2.7, "binding": "Its Hf is bonded to 2 Al and 2 Ru of the surface; 2 of its I are each bonded to 2 Ru of the surface.", "bond_from_its_Hf_to_Ru_ang": 2.62}}, "orbital_levels_from_the_vacuum_eV": {"about": "An empty level within 1.2 eV of the vacuum is left out.", "r²SCAN+rVV10": {"free_adsorbate": {"highest_filled": -7.1, "lowest_empty": -3.16}}}, "notes_on_the_results": {"doubts": ["It counts as whole, but has 2 Hf–I bonds stretched by over 18%, and so has gone part of the way to a reaction."]}, "runs_below": "They are those on the slab with its adsorbate, and any that ran out of memory. The references' had like inputs, and are left out with their warnings. The first steps were stopped after six on purpose, which the DFT code can call a failure.", "run_times": ["relaxations with a learned potential, and not DFT (69 atoms): 47 s on one shared H100.", "search for poses with the learned potential PET-MAD-S 1.6.0 and D3 (69 atoms): 681 s on 16 vCPUs (AMD EPYC).", "r²SCAN+rVV10 first steps from several poses in the DFT code, 3 runs (69 atoms): 210 to 1,084 s each on 8 vCPUs (AMD EPYC, Intel Xeon).", "r²SCAN+rVV10 relaxation (69 atoms): 302 s on 8 vCPUs (Intel Xeon).", "r²SCAN+rVV10 forces at displaced structures, for vibrations, in the DFT code (69 atoms): 3,739 s on 8 vCPUs (AMD EPYC).", "r²SCAN+rVV10 single point (69 atoms): 934 s on 8 vCPUs (Intel Xeon).", "rev-vdW-DF2 relaxation (69 atoms): 61 s on 8 vCPUs (AMD EPYC).", "rev-vdW-DF2 single point (69 atoms): 54 s on 8 vCPUs (AMD EPYC).", "vdW-DF2 relaxation (69 atoms): 168 s on 8 vCPUs (Intel Xeon).", "vdW-DF2 single point (69 atoms): 78 s on 8 vCPUs (AMD EPYC)."]}